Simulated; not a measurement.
{"formula": "SnIrO4", "space_group": "Cmmm", "property": "band gap", "method": {"name": "HSE06, without phonons or spin–orbit coupling", "program": "dft", "known_error": "In our one test on a magnet of a 4d or 5d metal HSE06's gap was about 2 eV wider than the measured one, and in 44 magnetic insulators of 3d metals it missed by 0.7 eV on average."}, "notes": ["Whether the gap is direct is judged in the zone of the magnetic cell, which is twice as large as the crystal's primitive cell and folds its bands.", "HSE06 with spin–orbit coupling isn't set up here for magnets.", "Spin–orbit coupling, which is left out, may change this gap.", "An atomic sphere holds only a third to three quarters of a 4d or 5d ion's spin.", "The remaining notes are on the crystal's structure and ground state.", "Without a U, r²SCAN can turn an insulating oxide or halide with moments into a metal.", "The magnetic orders were compared without spin–orbit coupling, which is strong on Ir, and can change which is lowest.", "r²SCAN can give a metal moments that are too large, or that the real one lacks, and can choose the wrong order."], "caution": "Some of these results are doubtful; see the notes after them.", "values": {"band_gap_eV": 1.0, "gap_type": "indirect", "least_direct_gap_eV": 1.08, "band_gap_with_spin_orbit_eV": null, "sizes_of_the_largest_moments_within_atomic_spheres_μB": {"Ir": 0.5}}, "structure": {"cell": {"a": 6.565, "b": 6.562, "c": 3.196}, "sites": [["Sn", "2a", 0, 0, 0], ["Ir", "2c", 0.5, 0, 0.5], ["O", "4g", 0.3161, 0, 0], ["O", "4j", 0, 0.1966, 0.5]], "relaxed_in": "r²SCAN", "starting_structure": "a calculated one from the Open Quantum Materials Database"}, "ground_state": {"method": "r²SCAN", "program": "dft", "energy_above_hull_meV_per_atom": 94, "band_gap_eV": 0.0, "band_gap_with_spin_orbit_eV": 0.0, "magnetic_order": "antiferromagnetic"}, "notes_on_the_results": {"notes": ["HSE06's state is the lower of two that were found with the d or f orbitals filled differently, by 15 meV per atom.", "HSE06 can hold up moments and open a false gap in a compound of a 4d or 5d metal that is really a metal, as many ruthenates and molybdates are.", "The structure was relaxed as a metal's, since r²SCAN leaves it no gap.", "The remaining notes are on the crystal's structure and ground state.", "Spin–orbit coupling takes the ground state's density of states at the Fermi level from 0.14 to 0.25 per eV per atom."]}, "run_times": {"this_property": ["HSE06 single point with band energies, 4 runs (12 atoms, 120 k-points, spin-polarised): from 8.0 min to 22 min (both of those: bands at 10 k-points) on 16 vCPUs, summing to 49 min.", "PBEsol+U single point, 3 runs (12 atoms, 30 k-points, spin-polarised): 8 to 12 s each on 4 vCPUs, summing to 30 s.", "PBEsol+U search for the lowest filling of the orbitals (12 atoms, 30 k-points, spin-polarised, light settings): 57 s on 4 vCPUs (Intel Xeon Platinum 8375C).", "PBEsol+U single point, 3 runs (12 atoms, 30 k-points, spin-polarised): 4 to 9 s each on 4 vCPUs (Intel Xeon), summing to 21 s.", "Together these used 13 vCPU-hours."]}}